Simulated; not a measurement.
{"formula": "YGaSe2", "space_group": "R-3m", "property": "electric field gradients and quadrupole couplings", "method": {"name": "r²SCAN+rVV10", "program": "dft", "known_error": "In our tests on 74 crystals, 83 quadrupole couplings of various elements lay typically 10% from the measured ones, and within 25% four times in five, though small ones can be far off."}, "notes": ["The gradients are for atoms at rest. Vzz is the tensor's principal value of largest size. A coupling is the size of eQVzz/h, for the isotope's tabulated quadrupole moment Q (Stone, IAEA, INDC(NDS)-0833, 2021)."], "caution": "The crystal's structure or ground state is in some doubt; see the notes after the results.", "values": {"sites": {"Y": {"Vzz_1e21_V_per_m2": 0.33, "asymmetry": 0.0}, "Ga": {"Vzz_1e21_V_per_m2": -0.38, "asymmetry": 0.0, "Vzz_axis": "along c", "isotope": "69Ga", "quadrupole_coupling_size_MHz": 1.59, "highest_NQR_line_MHz": 0.796}, "Se": {"Vzz_1e21_V_per_m2": 2.55, "asymmetry": 0.0}}}, "structure": {"cell": {"a": 4.09, "c": 21.554}, "sites": [["Y", "3a", 0, 0, 0], ["Ga", "3b", 0, 0, 0.5], ["Se", "6c", 0, 0, 0.2579]], "relaxed_in": "r²SCAN+rVV10", "starting_structure": "a calculated one from the Alexandria database"}, "ground_state": {"method": "r²SCAN+rVV10", "program": "dft", "energy_above_hull_meV_per_atom": 130, "magnetic_order": "none"}, "notes_on_the_results": {"notes": ["By Löwdin's projections, Ga's p orbital along the axis of Vzz holds 0.37 electrons, and the two across it 0.34 each on average. These counts move charge from anions to cations, so they compare only between sites with like neighbours, and to about 0.03 electron. In our tests an imbalance of under 0.2 electron followed the gradient poorly.", "The remaining notes are on the crystal's structure and ground state.", "At its size, the gap in r²SCAN+rVV10 is typically 20 to 40% too narrow, by our tests, and can be under half the real one."]}, "run_times": {"this_property": ["r²SCAN+rVV10 single point with electric field gradients (4 atoms, 392 k-points): 9 s on 4 vCPUs (AMD EPYC).", "r²SCAN+rVV10 single point (4 atoms, 392 k-points): 10 s on 4 vCPUs (AMD EPYC).", "Together these used 76 vCPU-seconds."]}}